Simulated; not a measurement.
{"formula": "La3Cu3Bi4", "space_group": "I-43d", "property": "relaxed structure and formation energy", "method": {"name": "r²SCAN+rVV10", "program": "dft", "known_error": "On compounds with a large volume per atom in our tests, it missed measured formation enthalpies by 0.06 eV per atom and volumes by 1.7% on average. Its competing phases and elements may have used one too. Put on one zero, their energies agreed within 0.13 meV per atom in nine of ten, but about one magnetic run in fifty ended in another state."}, "notes": ["A learned potential took the relaxation's first steps, and DFT finished it. No distortion of lower symmetry was looked for, except any that an order of spins or orbitals brings, so the crystal may be unstable against one.", "The values with spin–orbit coupling rest on a further run, with no atom moved. All the others leave it out. In our tests on four compounds of Pb, formation energies lay 0.12 eV per atom below measured enthalpies on average without the coupling, and 0.03 below with it.", "The hull is built from a list of measured and predicted phases of these elements, in the same method. Most of those were relaxed by a learned potential and then loosely by DFT, which in a few left the potential's cell as it was.", "In our tests the cohesive energies of 22 transition metals missed by 0.4 eV per atom on average, and a compound carries its elements' errors in proportion.", "Without spin–orbit coupling, which lowers free atoms of Tl, Pb, Bi and Po, the cohesive energy is too high.", "The formation energy is relative to double hcp La, fcc Cu and rhombohedral Bi.", "Our list of phases has no other structure of this formula, so none was compared.", "Its band edges weren't searched for again with spin–orbit coupling, so its gap with that may be too wide. Its two gaps alone don't show whether spin–orbit coupling has inverted the bands.", "With spin–orbit coupling a gap in r²SCAN+rVV10 is usually too narrow, unless the bands are inverted, so it needn't be nearer the real one than the gap without."], "caution": "Some of these results are doubtful; see the notes after them.", "structure": {"cell": {"a": 10.024}, "sites": [["La", "12a", 0.375, 0, 0.25], ["Cu", "12b", 0.875, 0, 0.25], ["Bi", "16c", 0.0805, 0.0805, 0.0805]], "relaxed_in": "r²SCAN+rVV10", "before_relaxation": {"source": "a calculated one from the Materials Project", "space_group": "I-43d", "cell": {"a": 10.083}, "sites": [["La", "12a", 0.375, 0, 0.25], ["Cu", "12b", 0.875, 0, 0.25], ["Bi", "16c", 0.0802, 0.0802, 0.0802]]}}, "values": {"formation_energy_eV_per_atom": -0.78, "energy_above_hull_meV_per_atom": 8, "cohesive_energy_eV_per_atom": 4.31, "band_gap_eV": 0.45, "gap_is_direct": false, "least_direct_gap_eV": 0.49, "density_g_per_cm3": 9.52, "volume_Å3_per_atom": 25.18, "magnetic_order": "none", "formation_energy_with_spin_orbit_eV_per_atom": -0.754, "band_gap_with_spin_orbit_eV": 0.24, "least_direct_gap_with_spin_orbit_eV": 0.33, "dimensions_of_bonding": 3, "is_polar": false, "nearest_neighbours_Å": {"Cu–Bi": 2.79, "La–Cu": 3.07}, "neighbours": {"La": "4 Cu at 3.07 Å and 8 Bi (4 at 3.44 and 4 at 3.50 Å)", "Cu": "4 Bi at 2.79 Å and 4 La at 3.07 Å", "Bi": "3 Cu at 2.79 Å and 6 La (3 at 3.44 and 3 at 3.50 Å)"}, "shortest_distances_of_other_pairs_Å": {"Bi–Bi": 3.76}, "lowest_mixture_of_other_formulas": [{"formula": "LaBi", "space_group": "Fm-3m", "share_of_atoms": 0.4, "formation_energy_eV_per_atom": -1.305, "structure_is_from": "the Materials Project"}, {"formula": "LaBi2", "space_group": "C2/m", "share_of_atoms": 0.3, "formation_energy_eV_per_atom": -0.887, "structure_is_from": "our own calculations"}, {"formula": "Cu", "share_of_atoms": 0.3}], "energy_above_that_mixture_meV_per_atom": 8}, "notes_on_the_results": {"notes": ["With a gap as narrow as this crystal's, r²SCAN+rVV10 can put the wrong valley lowest, as it does in Ge.", "The relaxed crystal is itself among the listed phases, one from the Materials Project, and the Materials Project or the COD lists a sample in its space group.", "No moments survive from a start with parallel spins.", "The band gap is indirect, from a point near k = (0.22, 0, 0) to Γ. At their nearest, the two edges' k-points lie 0.14 Å⁻¹ apart. The least direct gap lies at Γ. Here k is in the reciprocal axes of the conventional cell.", "In r²SCAN+rVV10, a gap as narrow as this crystal's is often half the real one, or less."]}, "run_times": {"relaxation_and_ground_state": ["r²SCAN+rVV10 single point, 4 runs (20 atoms): from 18 s (3×3×3 k-mesh) to 39 s (128 k-points) on 4 vCPUs (AMD EPYC), summing to 2.1 min.", "r²SCAN+rVV10 relaxation (20 atoms, 32 k-points, 5 steps): 16 s on 16 vCPUs (AMD EPYC).", "r²SCAN+rVV10 single point with band energies, 2 runs (20 atoms, 4×4×4 k-mesh): 15 s (bands at 9 k-points) and 21 s (bands at 20 k-points) on 16 vCPUs (AMD EPYC).", "r²SCAN+rVV10+SOC single point with band energies (20 atoms, 3×3×3 k-mesh, bands at 8 k-points): 37 s on 16 vCPUs (AMD EPYC).", "Together these used 32 vCPU-minutes."]}}